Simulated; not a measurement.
{"formula": "SrCaMnSe3", "space_group": "Pnma", "property": "relaxed structure and formation energy", "method": {"name": "r²SCAN+rVV10", "program": "dft"}, "notes": ["A learned potential took the relaxation's first steps, and DFT finished it. No distortion of lower symmetry was looked for, except any that an order of spins or orbitals brings, so the crystal may be unstable against one.", "The hull is built from a list of measured and predicted phases of these elements, in the same method. Most of those were relaxed by a learned potential and then loosely by DFT, which in a few left the potential's cell as it was.", "In our tests the cohesive energies of 22 transition metals missed by 0.4 eV per atom on average, and a compound carries its elements' errors in proportion.", "A label such as Se1 counts that element's sites, in the structure's order.", "Our list of phases has no other structure of this formula, so none was compared.", "Its gap is called direct or indirect in the zone of the magnetic cell, which is twice as large as the crystal's primitive cell and folds its bands.", "Without a U, the gap in r²SCAN+rVV10 of a compound with moments on an open d shell can be several times too narrow.", "r²SCAN+rVV10 can choose the wrong magnetic order, or give one to a crystal that really has none."], "values": {"formation_energy_eV_per_atom": -1.816, "energy_above_hull_meV_per_atom": 69, "cohesive_energy_eV_per_atom": 4.44, "band_gap_eV": 1.89, "gap_is_direct": true, "least_direct_gap_eV": 1.89, "density_g_per_cm3": 4.54, "volume_Å3_per_atom": 25.58, "magnetic_order": "antiferromagnetic", "kind_of_order_is_decided_in_this_method": true, "net_moment_μB_per_formula_unit": 0.0, "dimensions_of_bonding": 3, "is_polar": false, "nearest_neighbours_Å": {"Mn–Se": 2.47, "Sr–Se": 3.07, "Ca–Se": 3.08}, "neighbours": {"Sr": "7 Se at 3.07 to 3.40 Å", "Ca": "7 Se (4 at 3.08, 1 at 3.15 and 2 at 3.19 Å)", "Mn": "4 Se (2 at 2.47 and 2 at 2.49 Å) [MnSe₄ tetrahedron, angles 100 to 112°]", "Se1": "2 Mn at 2.49 Å (112° apart), 3 Sr (2 at 3.14 and 1 at 3.40 Å) and 1 Ca at 3.15 Å", "Se2": "1 Mn at 2.47 Å, 4 Ca at 3.08 Å and 1 Sr at 3.20 Å", "Se3": "1 Mn at 2.47 Å, 3 Sr (2 at 3.07 and 1 at 3.11 Å) and 2 Ca at 3.19 Å"}, "shortest_distances_of_other_pairs_Å": {"Ca–Mn": 3.62, "Sr–Mn": 3.75}, "lowest_mixture_of_other_formulas": [{"formula": "CaSe", "space_group": "Fm-3m", "share_of_atoms": 0.333, "formation_energy_eV_per_atom": -2.337, "structure_is_from": "the Materials Project"}, {"formula": "MnSe", "space_group": "P6_3/mmc", "share_of_atoms": 0.333, "formation_energy_eV_per_atom": -0.93, "structure_is_from": "the Materials Project"}, {"formula": "SrSe", "space_group": "Fm-3m", "share_of_atoms": 0.333, "formation_energy_eV_per_atom": -2.388, "structure_is_from": "the Materials Project"}], "energy_above_that_mixture_meV_per_atom": 69}, "structure": {"cell": {"a": 8.653, "b": 4.142, "c": 17.124}, "sites": [["Sr", "4c", 0.2361, 0.25, 0.038], ["Ca", "4c", 0.0754, 0.25, 0.7811], ["Mn", "4c", 0.1235, 0.25, 0.3643], ["Se", "4c", 0.0196, 0.25, 0.599], ["Se", "4c", 0.1874, 0.25, 0.2235], ["Se", "4c", 0.3855, 0.25, 0.4213]], "relaxed_in": "r²SCAN+rVV10", "before_relaxation": {"source": "a calculated one from the Open Quantum Materials Database", "space_group": "Pnma", "cell": {"a": 8.7, "b": 4.195, "c": 17.191}, "sites": [["Sr", "4c", 0.2389, 0.25, 0.0369], ["Ca", "4c", 0.0772, 0.25, 0.7795], ["Mn", "4c", 0.1256, 0.25, 0.3638], ["Se", "4c", 0.02, 0.25, 0.5999], ["Se", "4c", 0.1854, 0.25, 0.2232], ["Se", "4c", 0.3856, 0.25, 0.4209]]}}, "notes_on_the_results": {"notes": ["Through its 7 Se, Sr shares edges with 6 Sr, 5 Ca and 3 Mn, and corners with 3 Ca and 4 Mn. Through its 7 Se, Ca shares faces with 2 Ca, edges with 5 Sr, 2 Ca and 4 Mn, and corners with 3 Sr and 4 Ca. Through its 4 Se, Mn shares edges with 3 Sr and 4 Ca, and corners with 4 Sr and 2 Mn (Mn–Se–Mn 112°).", "The formation energy is relative to fcc Sr (ferromagnetic in r²SCAN+rVV10, unlike the real metal; the moments lower that metal by about 8 meV per Sr atom), fcc Ca, antiferromagnetic δ-Mn (lower in r²SCAN+rVV10 than its usual form) and trigonal Se."], "on_the_method": {"known_error": "On compounds with a large volume per atom in our tests, it missed measured formation enthalpies by 0.06 eV per atom and volumes by 1.7% on average. Its competing phases and elements may have used any of our builds. Put on one zero, their energies agreed within 0.13 meV per atom in nine of ten, but about one magnetic run in fifty ended in another state."}}, "run_times": {"relaxation_and_ground_state": ["The learned potential PET-OMat, first guess at the structure, which DFT may not use (24 atoms): 15 s on 4 vCPUs (AMD EPYC).", "r²SCAN+rVV10 single point, 5 runs (24 atoms, spin-polarised): from 31 s (12 k-points, light settings) to 54 s (16 k-points, light settings) on 4 vCPUs (Intel Xeon), summing to 3.9 min.", "r²SCAN+rVV10 single point, 10 runs (spin-polarised): from 11 s (24 atoms, 12 k-points, light settings) to 3.4 min (48 atoms, 48 k-points) on 16 vCPUs, summing to 6.7 min.", "r²SCAN+rVV10 relaxation, 2 runs (spin-polarised): 37 s (24 atoms, 16 k-points, 6 steps) and 57 s (48 atoms, 8 k-points, 5 steps) on 16 vCPUs (Intel Xeon).", "r²SCAN+rVV10 single point with band energies, 2 runs (48 atoms, 48 k-points, spin-polarised): 4.0 min (bands at 5 k-points) and 4.6 min (bands at 34 k-points) on 16 vCPUs (Intel Xeon).", "Together these used 4.8 vCPU-hours."]}}